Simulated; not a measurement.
{"material": "amorphous SiO₂/largely crystalline HfO₂ with an oxide layer of 50% Lu and 50% V", "family": "dipole layers between amorphous silica and largely crystalline hafnia", "design": {"dopant": "V", "codopant": "Lu", "share": 50}, "added_cations_1e14_per_cm2": {"Lu": 3.63, "V": 3.63}, "method": "Learned potentials made this structure. NEP89 quenched the two films, and PET-MAD relaxed them, and then, with every mass set to 25 u, melted the middle of the stack at 5000 K, held it at 3200 K for 4.5 ps, cooled it to 1400 K in 9 ps and then to 100 K, and relaxed it. r²SCAN at 500 eV (PAW, Γ point, dipole correction) then relaxed it for up to 12 steps, towards 0.12 eV/Å. Atoms tagged 0 stayed where the potentials put them, and those tagged 2 moved as one body. The undoped stacks' and crystalline oxides' values were calculated beforehand in the DFT code, with the same PAW files. A threshold shift is the vacuum step of a blank, which is the same stack with a layer of HfO₂, less this stack's.", "check_against_measurements": "This method missed its check: for six elements, differences between mean shifts were 0.32 V off, where 0.25 was allowed and predicting no change gives 0.44. That supports a large change's direction, and not its size. The other quantities are unchecked. No measured shift was compared for Lu. No measured shift was compared for V.", "limits": "There is no silicon channel, gate metal or fixed charge, and the layer was put at the interface by hand. The potentials have no explicit long-range electrostatics. PET-MAD's energies favour large dipoles more than r²SCAN's do, so it probably exaggerates differences between layers. The slab's free faces can set its gap. The melt's height is fixed by an assumed volume for each oxide, which the added thickness mostly repeats.", "note": "This is one small glass. Its step scatters from glass to glass by 0.6 to 1.2 V, depending on the layer, so only the mean of many is a prediction. A state's shares are as the DFT code divides it among the atoms, and another division would give other shares.", "zero_of_the_shifts": "The blank only adds HfO₂ to HfO₂, which should shift nothing, yet its vacuum step lies 0.26 ± 0.05 V from that of the stack with no layer, for an unknown cause. So the zero of these shifts is unsure by about that much, and those from the blank were mostly more negative than the measured ones. This layer's mean shift is negative from the blank and positive from the stack with no layer, so the calculation doesn't show which way it moves a threshold.", "threshold_shift_of_all_cells_V": {"mean": -0.132, "standard_error": 0.076, "cells": 128, "mean_from_the_stack_with_no_layer": 0.132}, "r2SCAN": {"vacuum_step_hafnia_less_silica_eV": -2.267, "slab_gap_eV": 1.928, "highest_filled_state_shares": {"Si": 0.0, "O": 0.92, "Hf": 0.03, "V": 0.02, "Lu": 0.02}, "lowest_empty_state_shares": {"Si": 0.0, "O": 0.23, "Hf": 0.03, "V": 0.74, "Lu": 0.0}, "threshold_shift_V": 0.334, "largest_force_left_eV_per_angstrom": 0.113, "dopants": {"Lu": {"effective_coordination_number": 4.96, "oxygen_bond_angstrom": 2.172, "share_of_its_oxygens_on_Si": 0.11, "share_of_its_oxygens_on_Hf": 0.56}, "V": {"effective_coordination_number": 3.79, "oxygen_bond_angstrom": 1.727, "share_of_its_oxygens_on_Si": 0.0, "share_of_its_oxygens_on_Hf": 0.59}}, "Si_O_Si_bridges": 44, "oxygens_on_one_Si": 8, "O_O_bonds": 0}, "structure_from_the_learned_potentials": {"cell_angstrom": [10.5, 10.5, 30.0], "elements": "Si O O O O Si Si O O O Si O Si O O Si Si O Si Si O O O O O O O Si O O Si O O O O O O O Si O Si Si O O Si O Si O O O O Si O O O O Si O O O Si O O Si O O Si O O Si Si Si O Hf Hf O O O O O O O O Hf O Hf O O O O O Hf O Hf O Hf O O O O O Hf Hf O O Hf Hf O O O O O Hf Hf O O O O Hf Hf O O O O Hf Hf O O O O Hf Hf O O Hf Hf O Hf Hf O O O Hf O V Lu O O O O Lu O V V O O O V O O O O O Lu O Lu O O", "tags": "000001011011011100101010101100101100001101100101011011011110000110100100221222121111112221212121122121112212111222111122122112111222222112212211111111111111111111111111", "positions_angstrom": [[2.89, 8.423, 6.005], [7.888, 6.806, 6.353], [8.286, 2.009, 7.331], [9.665, 8.575, 5.857], [4.387, 8.602, 5.429], [9.205, 2.01, 12.599], [6.776, 9.222, 8.886], [4.133, 3.502, 9.876], [0.37, 5.232, 12.897], [8.072, 8.752, 8.022], [9.948, 8.697, 11.205], [0.532, 5.384, 10.288], [1.938, 3.24, 7.072], [7.158, 0.12, 9.599], [4.567, 0.12, 15.232], [9.588, 6.045, 9.964], [1.843, 8.073, 8.546], [3.144, 2.26, 6.592], [6.319, 5.264, 17.472], [1.388, 6.0, 6.547], [5.776, 1.935, 10.8], [4.971, 0.527, 5.84], [1.934, 0.097, 14.874], [1.742, 9.541, 5.648], [8.698, 5.548, 11.241], [8.966, 5.626, 8.541], [9.752, 7.657, 9.974], [9.213, 5.08, 12.721], [0.643, 9.047, 8.005], [0.4, 2.81, 6.768], [0.46, 1.113, 10.319], [2.182, 4.626, 6.309], [6.526, 8.165, 10.092], [8.813, 3.553, 12.987], [7.006, 9.18, 5.595], [5.868, 2.868, 6.284], [1.496, 6.551, 8.078], [10.315, 5.756, 6.249], [2.195, 7.925, 11.678], [8.496, 8.8, 11.911], [8.16, 8.385, 6.428], [6.772, 0.705, 11.063], [8.024, 1.383, 11.722], [10.125, 0.452, 6.377], [8.85, 5.644, 6.918], [2.065, 1.477, 10.222], [0.329, 9.528, 6.467], [2.207, 8.264, 10.082], [4.987, 1.571, 8.343], [10.414, 2.1, 11.489], [2.522, 6.332, 11.824], [9.874, 1.693, 7.349], [0.057, 10.112, 10.75], [6.212, 9.966, 11.962], [2.157, 7.042, 5.569], [3.147, 8.826, 12.551], [6.878, 8.478, 11.671], [2.16, 3.76, 11.449], [0.601, 8.039, 12.155], [5.635, 9.435, 7.759], [4.702, 1.822, 6.751], [6.578, 3.609, 8.645], [3.113, 8.473, 7.622], [1.428, 5.174, 11.624], [10.167, 8.524, 14.672], [1.97, 3.516, 8.657], [2.595, 3.027, 10.065], [10.328, 1.296, 8.834], [8.047, 4.34, 6.454], [5.44, 2.696, 9.421], [7.188, 3.207, 7.176], [5.518, 9.542, 6.146], [3.484, 2.204, 22.743], [10.483, 0.734, 24.136], [1.597, 7.559, 18.663], [6.979, 2.203, 22.747], [5.229, 4.691, 24.513], [5.234, 7.132, 24.564], [5.345, 0.983, 20.894], [5.235, 9.94, 24.509], [4.886, 6.071, 17.493], [10.334, 8.773, 18.9], [10.126, 3.534, 19.075], [3.698, 10.011, 20.417], [5.166, 6.151, 20.24], [0.026, 5.025, 20.394], [10.48, 4.731, 22.556], [10.478, 7.455, 22.75], [10.489, 9.982, 22.552], [8.727, 0.815, 20.946], [1.736, 9.938, 24.507], [6.742, 6.775, 14.523], [3.481, 4.732, 22.557], [3.47, 4.943, 20.454], [10.482, 2.206, 22.75], [6.813, 4.949, 20.381], [10.356, 6.315, 18.861], [3.482, 7.452, 22.753], [8.73, 4.691, 24.511], [8.468, 3.437, 20.873], [6.986, 7.451, 22.744], [3.365, 5.841, 15.89], [10.405, 10.005, 20.473], [7.175, 6.288, 18.512], [1.736, 1.879, 24.559], [3.484, 0.733, 24.134], [4.966, 2.179, 19.179], [8.728, 7.135, 24.571], [3.328, 4.001, 15.339], [8.762, 8.767, 20.93], [7.203, 8.809, 18.929], [3.488, 9.977, 22.552], [6.982, 5.985, 24.14], [8.73, 3.321, 23.038], [5.256, 3.614, 20.886], [2.231, 6.209, 17.46], [1.875, 6.189, 20.314], [8.613, 6.0, 20.681], [6.981, 0.736, 24.138], [8.731, 8.571, 23.035], [0.034, 1.146, 19.364], [1.729, 4.687, 24.512], [8.736, 9.944, 24.503], [7.039, 0.283, 16.443], [8.754, 7.495, 19.296], [1.731, 8.568, 23.035], [5.401, 8.821, 20.853], [1.74, 9.225, 20.84], [6.83, 5.232, 15.977], [5.23, 1.884, 24.566], [5.231, 3.323, 23.038], [5.235, 8.569, 23.037], [1.726, 7.13, 24.565], [6.982, 9.981, 22.555], [10.477, 5.983, 24.141], [6.885, 10.292, 20.392], [1.678, 3.671, 20.883], [1.732, 3.321, 23.036], [3.479, 5.983, 24.143], [1.964, 6.996, 14.785], [8.73, 1.884, 24.565], [6.983, 4.729, 22.556], [5.385, 7.821, 18.753], [4.679, 7.0, 14.846], [0.106, 6.931, 14.654], [3.364, 1.945, 15.568], [1.901, 9.086, 17.121], [5.299, 0.005, 18.763], [10.211, 6.378, 16.086], [1.842, 1.552, 17.006], [3.417, 8.814, 14.57], [7.396, 8.383, 15.135], [8.947, 2.128, 19.746], [5.465, 10.491, 16.785], [9.379, 1.1, 13.875], [7.518, 1.659, 18.994], [5.151, 8.768, 16.957], [1.218, 10.488, 16.425], [10.068, 0.025, 16.593], [6.323, 3.987, 18.522], [3.509, 3.698, 18.905], [3.479, 8.339, 19.175], [3.086, 1.221, 19.635], [1.625, 2.564, 18.895], [6.395, 7.302, 12.608], [8.661, 10.069, 15.088], [8.757, 6.136, 13.851], [4.751, 1.772, 17.157]]}, "structure_after_r2SCAN": {"cell_angstrom": [10.5, 10.5, 30.0], "elements": "Si O O O O Si Si O O O Si O Si O O Si Si O Si Si O O O O O O O Si O O Si O O O O O O O Si O Si Si O O Si O Si O O O O Si O O O O Si O O O Si O O Si O O Si O O Si Si Si O Hf Hf O O O O O O O O Hf O Hf O O O O O Hf O Hf O Hf O O O O O Hf Hf O O Hf Hf O O O O O Hf Hf O O O O Hf Hf O O O O Hf Hf O O O O Hf Hf O O Hf Hf O Hf Hf O O O Hf O V Lu O O O O Lu O V V O O O V O O O O O Lu O Lu O O", "tags": "000001011011011100101010101100101100001101100101011011011110000110100100221222121111112221212121122121112212111222111122122112111222222112212211111111111111111111111111", "positions_angstrom": [[2.89, 8.423, 6.005], [7.888, 6.806, 6.353], [8.286, 2.009, 7.331], [9.665, 8.575, 5.857], [4.387, 8.602, 5.429], [9.216, 2.044, 12.582], [6.776, 9.222, 8.886], [4.134, 3.504, 9.878], [0.382, 5.256, 12.878], [8.072, 8.752, 8.022], [9.95, 8.716, 11.21], [0.531, 5.425, 10.27], [1.938, 3.24, 7.072], [7.173, 0.117, 9.61], [4.592, 0.235, 15.189], [9.577, 6.068, 9.958], [1.843, 8.073, 8.546], [3.144, 2.26, 6.592], [6.311, 5.369, 17.466], [1.388, 6.0, 6.547], [5.771, 1.938, 10.797], [4.971, 0.527, 5.84], [1.937, 0.158, 14.852], [1.742, 9.541, 5.648], [8.703, 5.558, 11.243], [8.966, 5.626, 8.541], [9.734, 7.68, 9.982], [9.222, 5.106, 12.723], [0.643, 9.047, 8.005], [0.4, 2.81, 6.768], [0.461, 1.127, 10.312], [2.182, 4.626, 6.309], [6.534, 8.175, 10.102], [8.829, 3.579, 13.004], [7.006, 9.18, 5.595], [5.868, 2.868, 6.284], [1.496, 6.551, 8.078], [10.315, 5.756, 6.249], [2.191, 7.944, 11.676], [8.502, 8.824, 11.931], [8.16, 8.385, 6.428], [6.78, 0.721, 11.062], [8.007, 1.413, 11.753], [10.125, 0.452, 6.377], [8.85, 5.644, 6.918], [2.072, 1.482, 10.237], [0.329, 9.528, 6.467], [2.194, 8.279, 10.084], [4.987, 1.571, 8.343], [10.398, 2.14, 11.452], [2.533, 6.354, 11.815], [9.874, 1.693, 7.349], [0.064, 10.132, 10.77], [6.219, 9.988, 11.972], [2.157, 7.042, 5.569], [3.146, 8.856, 12.54], [6.887, 8.504, 11.672], [2.146, 3.795, 11.412], [0.6, 8.05, 12.165], [5.635, 9.435, 7.759], [4.702, 1.822, 6.751], [6.578, 3.609, 8.645], [3.113, 8.473, 7.622], [1.426, 5.21, 11.595], [10.166, 8.554, 14.717], [1.97, 3.516, 8.657], [2.597, 3.03, 10.054], [10.328, 1.296, 8.834], [8.047, 4.34, 6.454], [5.44, 2.7, 9.416], [7.188, 3.207, 7.176], [5.518, 9.542, 6.146], [3.447, 2.372, 22.723], [10.447, 0.902, 24.116], [1.565, 7.708, 18.657], [6.943, 2.372, 22.727], [5.192, 4.859, 24.492], [5.198, 7.3, 24.543], [5.332, 1.15, 20.847], [5.199, 10.109, 24.489], [4.89, 6.197, 17.492], [10.282, 8.925, 18.877], [10.094, 3.689, 19.039], [3.66, 10.157, 20.39], [5.137, 6.292, 20.227], [-0.008, 5.171, 20.37], [10.444, 4.9, 22.536], [10.441, 7.623, 22.73], [10.452, 10.151, 22.531], [8.683, 0.961, 20.913], [1.7, 10.106, 24.487], [6.753, 6.818, 14.517], [3.444, 4.9, 22.537], [3.437, 5.092, 20.431], [10.445, 2.374, 22.729], [6.778, 5.094, 20.37], [10.335, 6.458, 18.854], [3.445, 7.621, 22.733], [8.693, 4.859, 24.491], [8.45, 3.584, 20.854], [6.949, 7.619, 22.724], [3.38, 5.956, 15.898], [10.366, 10.147, 20.445], [7.167, 6.394, 18.494], [1.699, 2.047, 24.539], [3.448, 0.902, 24.114], [4.91, 2.32, 19.143], [8.691, 7.304, 24.55], [3.344, 4.114, 15.373], [8.726, 8.916, 20.912], [7.155, 8.926, 18.922], [3.451, 10.146, 22.532], [6.945, 6.153, 24.12], [8.693, 3.489, 23.018], [5.21, 3.768, 20.876], [2.253, 6.388, 17.467], [1.844, 6.336, 20.317], [8.583, 6.15, 20.673], [6.944, 0.904, 24.118], [8.695, 8.739, 23.015], [0.025, 1.302, 19.367], [1.693, 4.856, 24.491], [8.699, 10.112, 24.483], [7.043, 0.348, 16.41], [8.718, 7.632, 19.276], [1.694, 8.737, 23.015], [5.364, 8.984, 20.85], [1.7, 9.377, 20.823], [6.818, 5.292, 15.973], [5.193, 2.052, 24.546], [5.194, 3.491, 23.018], [5.198, 8.737, 23.016], [1.689, 7.298, 24.545], [6.946, 10.149, 22.534], [10.44, 6.152, 24.121], [6.848, 10.422, 20.369], [1.648, 3.813, 20.857], [1.696, 3.49, 23.016], [3.442, 6.151, 24.123], [1.987, 7.085, 14.774], [8.693, 2.052, 24.545], [6.946, 4.897, 22.536], [5.338, 7.949, 18.72], [4.694, 7.092, 14.858], [0.138, 6.967, 14.65], [3.378, 2.05, 15.517], [1.885, 9.254, 17.166], [5.279, 0.133, 18.74], [10.274, 6.352, 16.062], [1.841, 1.68, 16.958], [3.436, 8.9, 14.557], [7.397, 8.408, 15.181], [8.936, 2.277, 19.719], [5.46, 10.607, 16.754], [9.453, 1.13, 13.848], [7.56, 1.819, 18.907], [5.09, 8.897, 16.936], [1.203, 10.611, 16.393], [10.047, 0.148, 16.55], [6.286, 4.104, 18.527], [3.476, 3.853, 18.873], [3.455, 8.471, 19.185], [3.05, 1.36, 19.587], [1.597, 2.722, 18.832], [6.394, 7.334, 12.611], [8.664, 10.108, 15.044], [8.774, 6.169, 13.85], [4.752, 1.883, 17.124]]}, "run_times": ["melt and quench of 2 cells with the learned potential PET-MAD, 64 runs (168 atoms): 2,407 to 5,410 s each on 4 vCPUs (AMD EPYC, Intel Xeon).", "r²SCAN relaxation, 128 runs (168 atoms): 108 to 1,601 s each on 16 vCPUs (AMD EPYC, Intel Xeon).", "HSE06 single point, 4 runs (168 atoms): 664 to 1,218 s each on 16 vCPUs (AMD EPYC, Intel Xeon)."]}